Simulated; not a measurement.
{"formula": "Mn2Cu2Al3", "space_group": "Cmmm", "property": "relaxed structure and formation energy", "method": {"name": "r²SCAN", "program": "dft", "known_error": "On magnetic metals in our tests, it missed measured formation enthalpies by 0.08 eV per atom and volumes by 2% on average. Its competing phases and elements may have used any of our builds. Put on one zero, their energies agreed within 0.13 meV per atom in nine of ten, but about one magnetic run in fifty ended in another state."}, "notes": ["A learned potential took the relaxation's first steps, and DFT finished it. No distortion of lower symmetry was looked for, except any that an order of spins or orbitals brings, so the crystal may be unstable against one.", "The hull is built from a list of measured and predicted phases of these elements, in the same method. Most of those were relaxed by a learned potential and then loosely by DFT, which in a few left the potential's cell as it was.", "In our tests the cohesive energies of 22 transition metals missed by 0.4 eV per atom on average, and a compound carries its elements' errors in proportion.", "The states at the Fermi level are averaged over about 0.1 eV.", "A label such as Al1 counts that element's sites, in the structure's order.", "The formation energy is relative to antiferromagnetic δ-Mn (lower in r²SCAN than its usual form), fcc Cu and fcc Al.", "Our list of phases has no other structure of this formula, so none was compared.", "r²SCAN can give a metal moments that are too large, or that the real one lacks, and can choose the wrong order."], "values": {"formation_energy_eV_per_atom": -0.231, "energy_above_hull_meV_per_atom": 53, "cohesive_energy_eV_per_atom": 3.81, "band_gap_eV": 0.0, "states_at_fermi_level_per_eV_per_atom": 0.34, "unenhanced_sommerfeld_coefficient_mJ_per_K2_per_mol_of_atoms": 0.81, "density_g_per_cm3": 5.58, "volume_Å3_per_atom": 13.53, "magnetic_order": "antiferromagnetic", "kind_of_order_is_decided_in_this_method": true, "net_moment_μB_per_formula_unit": 0.0, "dimensions_of_bonding": 3, "is_polar": false, "nearest_neighbours_Å": {"Cu–Cu": 2.39, "Mn–Cu": 2.52, "Cu–Al": 2.56, "Mn–Al": 2.7}, "neighbours": {"Mn": "1 Cu at 2.52 Å, 3 Mn (1 at 2.65 and 2 at 2.70 Å) and 8 Al (4 at 2.70 and 4 at 2.80 Å) [cuboctahedron]", "Cu": "4 Cu (2 at 2.39 and 2 at 2.70 Å), 1 Mn at 2.52 Å and 6 Al (4 at 2.56 and 2 at 2.78 Å)", "Al1": "8 Mn at 2.70 Å and 4 Al (2 at 2.70 and 2 at 2.84 Å) [cuboctahedron]", "Al2": "6 Cu (4 at 2.56 and 2 at 2.78 Å), 3 Al (2 at 2.70 and 1 at 2.84 Å) and 4 Mn at 2.80 Å"}, "lowest_mixture_of_other_formulas": [{"formula": "MnAl", "space_group": "P4/mmm", "share_of_atoms": 0.514, "formation_energy_eV_per_atom": -0.324, "structure_is_from": "the Materials Project"}, {"formula": "Cu9Al4", "space_group": "P-43m", "share_of_atoms": 0.371, "formation_energy_eV_per_atom": -0.23, "structure_is_from": "the Materials Project"}, {"formula": "MnCuAl2", "space_group": "P4/mmm", "share_of_atoms": 0.114, "formation_energy_eV_per_atom": -0.283, "structure_is_from": "the Materials Project"}], "energy_above_that_mixture_meV_per_atom": 53}, "structure": {"cell": {"a": 3.848, "b": 18.226, "c": 2.7}, "sites": [["Mn", "4i", 0, 0.0726, 0], ["Cu", "4i", 0, 0.2109, 0], ["Al", "2c", 0.5, 0, 0.5], ["Al", "4j", 0, 0.3443, 0.5]], "relaxed_in": "r²SCAN", "before_relaxation": {"source": "a calculated one from the Alexandria database", "space_group": "Cmmm", "cell": {"a": 3.782, "b": 18.355, "c": 2.688}, "sites": [["Mn", "4i", 0, 0.0704, 0], ["Cu", "4i", 0, 0.2089, 0], ["Al", "2c", 0.5, 0, 0.5], ["Al", "4j", 0, 0.3499, 0.5]]}}, "run_times": {"relaxation_and_ground_state": ["The learned potential PET-OMat, first guess at the structure, which DFT may not use (7 atoms): 12 s on 4 vCPUs (AMD EPYC).", "r²SCAN single point, 5 runs (7 atoms, spin-polarised): from 7 s (100 k-points) to 14 s (600 k-points, light settings) on 4 vCPUs (AMD EPYC), summing to 54 s.", "r²SCAN single point, 13 runs (spin-polarised): from 7 s (14 atoms, 288 k-points, light settings) to 16 s (14 atoms, 480 k-points) on 16 vCPUs, summing to 2.3 min.", "r²SCAN relaxation, 3 runs (spin-polarised): from 14 s (7 atoms, 480 k-points, 7 steps) to 20 s (14 atoms, 200 k-points, 6 steps) on 16 vCPUs, summing to 50 s.", "r²SCAN single point with band energies (14 atoms, 480 k-points, bands at 312 k-points, spin-polarised): 41 s on 16 vCPUs (Intel Xeon).", "Together these used 65 vCPU-minutes."]}}